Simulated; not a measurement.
{"formula": "ZrTaCo2Ir2Zn2", "space_group": "P-4m2", "property": "Bader charges", "method": {"name": "r²SCAN, with Bader's analysis of the density", "program": "our DFT code", "known_error": "In our tests on over 100 crystals, our DFT code's and VASP's mean charges of an element differed by 0.01 e in the median, and by about 0.3 e at most, in perchlorates, where our DFT code's match a calculation with all the electrons."}, "notes": ["Sites are numbered by element in the order of the structure's list, and are given only where an element's atoms differ by 0.05 e or more.", "A Bader charge is not an oxidation state: in a salt it's usually smaller, and in an alloy it also counts how the atoms share the space.", "Our own script averages the atoms' charges, and gives any maximum of the density on a bond between two like atoms of a non-metal or metalloid to those atoms.", "Electrons between the atoms, as in an electride, count as an atom's unless the density has a maximum there.", "The values leave out spin–orbit coupling.", "The remaining notes are on the crystal's structure and ground state.", "r²SCAN puts the magnetic metals Cr, Fe and Co too low in energy beside many of their compounds, so one that has been made can seem unstable, most of all where that element is among its competing phases.", "r²SCAN can give a metal moments that are too large, or that the real one lacks, and can choose the wrong order."], "values": {"mean_charges_e": {"Zr": 1.65, "Ta": 1.46, "Co": -0.22, "Ir": -1.61, "Zn": 0.28}, "charges_of_unlike_sites_e": {"Zn1": 0.21, "Zn2": 0.34}, "mean_basin_volumes_Å3": {"Zr": 12.2, "Ta": 12.7, "Co": 13.0, "Ir": 21.1, "Zn": 11.5}}, "structure": {"cell": {"a": 4.346, "c": 6.149}, "sites": [["Zr", "1a", 0, 0, 0], ["Ta", "1c", 0.5, 0.5, 0.5], ["Co", "2g", 0, 0.5, 0.2597], ["Ir", "2g", 0, 0.5, 0.7391], ["Zn", "1b", 0.5, 0.5, 0], ["Zn", "1d", 0, 0, 0.5]], "relaxed_in": "r²SCAN", "starting_structure": "a calculated one from the Open Quantum Materials Database"}, "ground_state": {"method": "r²SCAN", "program": "our DFT code", "energy_above_hull_meV_per_atom": 38, "magnetic_order": "antiferromagnetic"}, "run_times": {"this_property": ["Our DFT code, r²SCAN single point with Bader charges (8 atoms, 720 k-points, spin-polarised): 59 s on 16 vCPUs (AMD EPYC)."]}}